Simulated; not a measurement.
{"formula": "NaCuCdSe2", "space_group": "P2/c", "property": "spin–orbit splittings at the band edges", "method": {"name": "r²SCAN with spin–orbit coupling", "program": "dft", "known_error": "In our tests on 11 semiconductors with no atom heavier than tellurium, r²SCAN's split-off energies were typically 5% under the measured ones (in Carrier and Wei, arXiv:cond-mat/0403409), while its gaps are usually too narrow, and its spin splittings have had only one test against measurement (Sakano et al., arXiv:1205.3005)."}, "notes": ["The bands, and so the gap, were made self-consistent with spin–orbit coupling, with no atom moved.", "The crystal has an inversion, which with time reversal keeps every level twofold, so no band's spins are split.", "Coordinates of k are in the reciprocal axes of the conventional cell.", "The remaining notes are on the crystal's structure and ground state.", "r²SCAN puts Cu's and Ag's filled d levels too high, so such a compound's gap is typically 0.6 to 1.1 eV too narrow, and can close."], "values": {"r²SCAN_gap_without_the_coupling_eV": 1.92, "r²SCAN_gap_with_the_coupling_eV": 1.91, "valence_top_at": "zone-boundary point k = (0.5, 0.5, 0)", "conduction_bottom_at": "Γ", "valence_spin_splitting_meV": 0, "valence_spin_splitting_coefficient_α_eV_Å": 0, "conduction_spin_splitting_meV": 0, "conduction_spin_splitting_coefficient_α_eV_Å": 0}, "structure": {"cell": {"a": 6.903, "b": 4.875, "c": 7.297, "beta": 102.34}, "sites": [["Na", "2e", 0, 0.2975, 0.25], ["Cu", "2b", 0.5, 0.5, 0], ["Cd", "2f", 0.5, 0.9927, 0.25], ["Se", "4g", 0.2391, 0.2141, 0.9521]], "relaxed_in": "r²SCAN", "starting_structure": "a calculated one from the Alexandria database"}, "ground_state": {"method": "r²SCAN", "program": "dft", "energy_above_hull_meV_per_atom": 62, "magnetic_order": "none"}, "notes_on_the_results": {"notes": ["Without the coupling, neither edge is a threefold level that lies clear of the other bands, so no split-off energy is given."]}, "run_times": {"this_property": ["r²SCAN+SOC single point with band energies (10 atoms, 40 k-points, with a search for the band edges over many further k-points): 8 s on 16 vCPUs (AMD EPYC)."]}}